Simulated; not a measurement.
{"formula": "SrLaAlS4", "space_group": "P2_1/m", "property": "orbital make-up of the electronic states", "method": {"name": "r²SCAN, with Löwdin's projections of the states", "program": "our DFT code", "known_error": "In our tests on 61 crystals, our DFT code and VASP agreed within 0.05 eV on a centre and 1 point on a share nine times in ten, but another choice of orbitals often changes a share by 10 to 60% of itself, and typically moves a centre by 0.1 eV, or by 0.3 for an early metal's d and 0.7 for a metal's p."}, "notes": ["Our DFT code projects the states on free atoms' orbitals, made orthogonal by Löwdin's method, and our own script averages over energy, so counts and shares are approximate.", "A shell's centre is the mean energy of the middle 80% of its filled states, over all its element's atoms, and its marks are the means around their 10% and 90% points. Its count includes its share of the bonds, so a formally empty shell has one too.", "Energies are from the valence-band top, and states are counted down to −12 eV, or −17 for La 5d, Al 3p and S 3p. A shell may have gaps between its marks, so its centre is a mean and needn't be a level. Weight in a distant band can pull a mark far out, and the centre too.", "The shares of the highest filled and the lowest empty state are means over any states that are degenerate with them. Those within 0.3 eV can differ, since a flatter band nearby can outweigh that state.", "The rest of the states lies in shells that aren't named, such as most elements' outer s, or in no orbital, as between the atoms. Most metals' empty p shells aren't projected on, so their neighbours' counts and shares take in part of that weight.", "The empty d shell of Sr is projected on for the shares, and not for the counts.", "The d shells of Sr and La are wide enough to take in part of the neighbours' states, so their weight in the filled states can be too high.", "The f shell of La is empty in the free atom, so its count is mixed in from other states, and its weight in the filled states depends much on the projection.", "r²SCAN puts the empty f levels of La too low, so their share of the lowest empty states can be too high.", "The remaining notes are on the crystal's structure and ground state.", "The gap in r²SCAN is typically 20 to 30% too narrow, by our tests."], "values": {"filled_shells": {"La 5d": {"electrons_per_atom": 1.7, "centre_eV": null, "lower_mark_eV": null, "upper_mark_eV": -1.1}, "La 4f": {"electrons_per_atom": 0.2, "centre_eV": -1.51, "lower_mark_eV": -4.8, "upper_mark_eV": -0.6}, "Al 3p": {"electrons_per_atom": 1.7, "centre_eV": null, "lower_mark_eV": null, "upper_mark_eV": -2.3}, "S 3p": {"electrons_per_atom": 4.9, "centre_eV": -1.99, "lower_mark_eV": -3.9, "upper_mark_eV": -0.8}}, "shares_within_0.3_eV_of_the_valence_band_top_percent": {"S 3p": 95, "La 5d": 1, "La 4f": 1, "Sr 4d": 1, "the rest": 2}, "shares_within_0.3_eV_of_the_conduction_band_bottom_percent": {"La 5d": 55, "Sr 4d": 23, "S 3p": 6, "La 4f": 5, "Al 3p": 2, "the rest": 8}, "shares_of_the_highest_filled_state_percent": {"S 3p": 96, "La 5d": 1, "Sr 4d": 1, "the rest": 2}, "shares_of_the_lowest_empty_state_percent": {"La 5d": 57, "Sr 4d": 25, "S 3p": 5, "Al 3p": 2, "La 4f": 2, "the rest": 9}}, "structure": {"cell": {"a": 6.668, "b": 6.667, "c": 8.18, "beta": 107.58}, "sites": [["Sr", "2e", 0.2366, 0.25, 0.434], ["La", "2e", 0.2776, 0.25, 0.9466], ["Al", "2e", 0.7327, 0.25, 0.8066], ["S", "2e", 0.9214, 0.25, 0.0832], ["S", "2e", 0.9314, 0.25, 0.6327], ["S", "4f", 0.4969, 0.0035, 0.246]], "relaxed_in": "r²SCAN", "starting_structure": "a calculated one from the Alexandria database"}, "ground_state": {"method": "r²SCAN", "program": "our DFT code", "energy_above_hull_meV_per_atom": 28, "magnetic_order": "none"}, "notes_on_the_results": {"notes": ["Part of La 5d lies far down, among the s bands, which pull its lower mark down to −11.5 eV, and can pull its centre too, which comes out at −3.26 eV, so neither is given as a value.", "Part of Al 3p lies far down, among the s bands, which pull its lower mark down to −12.3 eV, and can pull its centre too, which comes out at −6.53 eV, so neither is given as a value."]}, "run_times": {"this_property": ["Our DFT code, r²SCAN single point with density of states, 2 runs (14 atoms, 4×4×4 k-mesh, 567-point k-mesh for the density of states): 30 to 32 s each on 16 vCPUs (AMD EPYC).", "Of these, the runs added for the analysis of the shells (methods run: r²SCAN) used 8.5 vCPU-minutes.", "Of these, the runs added for the analysis of the band edges (methods run: r²SCAN) used 8.0 vCPU-minutes.", "A calculation may also rest on runs that weren't added for it."]}}